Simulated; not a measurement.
{"formula": "Ba4CePu3O12", "space_group": "Im-3m", "property": "effective masses", "method": {"name": "r²SCAN without spin–orbit coupling or phonons, as the bare bands' conductivity masses, averaged over each edge's carriers at 300 K", "program": "The DFT code and BoltzTraP2 26.3.1"}, "notes": ["The distance to the next band is the least at one k-point, among the states within 0.1 eV of the edge.", "The moments are held in their order, which a real crystal may have lost at 300 K. Another order, even of nearly the same energy, can halve or double a heavy mass.", "Values are capped at 50 mₑ. A heavier mass is only rough, and the interpolation's noise can make it far too light.", "The calculated cell is nearly 8 copies of a smaller one. That folds the bands, so the next band can be the same one, brought from another wavevector.", "In reality an actinide's 5f bands are much changed by spin–orbit coupling and by correlation, which are left out, so the figures for any edge that is made of them are only a rough guide.", "The remaining notes are on the crystal's structure and ground state.", "A partly filled 5f shell has several states in r²SCAN, and a calculation can end in one that is up to 0.1 eV per atom above the lowest, with another gap and another ranking of the magnetic orders.", "r²SCAN puts the filled 5f levels of plutonium too high and the empty ones too low, so the real gap may be much wider than r²SCAN's, as it was by 1.5 to 2 eV in our tests of three dioxides.", "The ground state's band edges weren't searched for again with spin–orbit coupling, so its gap with that may be too wide. The ground state's two gaps alone don't show whether spin–orbit coupling has inverted the bands.", "With spin–orbit coupling a gap in r²SCAN is usually too narrow, unless the bands are inverted, so it needn't be nearer the real one than the gap without.", "r²SCAN can choose the wrong magnetic order, or give one to a crystal that really has none."], "caution": "Some of these results are doubtful; see the notes after them.", "structure": {"cell": {"a": 8.809}, "sites": [["Ba", "8c", 0.25, 0.25, 0.25], ["Ce", "2a", 0, 0, 0], ["Pu", "6b", 0, 0.5, 0.5], ["O", "12d", 0.25, 0, 0.5], ["O", "12e", 0.2522, 0, 0]], "relaxed_in": "r²SCAN", "starting_structure": "a calculated one from the Alexandria database"}, "values": {"electron_mass_mₑ": "over 50", "electron_density_of_states_mass_mₑ": 18, "effective_density_of_conduction_states_at_300_K_per_cm3": 2e+21, "distance_to_the_next_conduction_band_of_its_spin_eV": 0.03, "hole_mass_mₑ": "over 50", "hole_density_of_states_mass_mₑ": 46, "effective_density_of_valence_states_at_300_K_per_cm3": 7.8e+21, "distance_to_the_next_valence_band_of_its_spin_eV": 0.0}, "ground_state": {"method": "r²SCAN", "program": "dft", "energy_above_hull_meV_per_atom": 46, "magnetic_order": "antiferromagnetic"}, "notes_on_the_results": {"notes": ["Spin–orbit coupling, which is left out, takes much of r²SCAN's gap, so the real masses may be far from these, and even several times lighter.", "Electrons: 330 mₑ in all directions. Their density-of-states mass, with all bands and valleys, is 18.4 mₑ. At the edge's own wavevector, the next band of its spin lies 0.07 eV higher. Among the states within 0.1 eV of the edge, that vertical distance falls to about 0.03 eV.", "Holes: 3600 mₑ in all directions. Their density-of-states mass, with all bands and valleys, is 45.9 mₑ. Three bands of one spin meet at the edge, to within 5 meV.", "The gap of these bands, 0.56 eV, is well under HSE06's, 3.09, so their edges may be other states than the real ones, or have other shapes.", "The conduction band may be cerium's 4f, which r²SCAN misplaces.", "The remaining notes are on the crystal's structure and ground state.", "The ground state's moments on plutonium are the spins alone, without the orbital moments that spin–orbit coupling brings. The real moments on plutonium, and their order, may be quite different, or they may vanish."], "on_the_method": {"known_error": "We have no test on magnets or on bands as narrow as its electrons' and holes', whose masses depend strongly on the functional, and whose real carriers often hop as small polarons."}}, "run_times": {"this_property": ["r²SCAN single point with band energies, 6 runs (40 atoms, 54 k-points, spin-polarised): from 45 s (bands at 10 k-points) to 15 min (bands at 160 k-points) on 16 vCPUs (Intel Xeon), summing to 59 min.", "BoltzTraP2, band interpolation and Boltzmann transport (40 atoms, 46 bands, 10 irreducible k-points): 5 s on 4 vCPUs (AMD EPYC).", "Together these used 16 vCPU-hours."]}}